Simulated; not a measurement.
{"property": "capture of carriers at a defect's level", "host": "silicon", "formula": "Si", "space_group": "Fd-3m", "defect": "Pt on a site of Si next to an interstitial F", "symbol": "Pt_Si–F_i", "level": "(0/-1)", "method": "Every value is calculated by DFT, and not measured, in our plane-wave PAW DFT code. Each is under its method's name: the screened hybrid HSE06; DD-r²SCAN, which is r²SCAN with a share of 1/ε∞ = 0.089 of unscreened exact exchange; the middle-range hybrid HISS; or plain r²SCAN, whose gap is too narrow. The cell has 216 sites, on r²SCAN's lattice, with a shifted 2×2×2 k-mesh and smooth cutoffs centred on 510 eV (HSE06 and HISS) and 570 eV (DD-r²SCAN and r²SCAN). Each charge's start came from a search of many sites, shapes and spins in r²SCAN and HSE06, on an earlier build. HSE06 relaxed those starts. To find two states that a downhill path joins, one charge's structure is then given the other charge and relaxed. Each method relaxed both states at those spins, and followed each along the line through the minima, with closed shells kept unpolarised. Lower electronic states were searched for at both minima's structures, and not at the other points. The points take a looser SCF tolerance than the default, which moved a test's energy by under 0.2 meV. Where the carrier leaves its orbital on the defect, the difference of the two curves is extended as a straight line. Levels have Kumagai and Oba's correction (Phys. Rev. B 89, 195205), and count from that method's own band edges. Cross-sections follow Alkauskas, Yan and Van de Walle (Phys. Rev. B 90, 075202), on each method's anharmonic curves. All take HSE06's electron–phonon coupling with the bands within 26 meV of the edge, uncorrected for the cell's charge, and a point charge's Sommerfeld factor at HSE06's harmonic mean mass. That analysis is by our own code. There is no spin–orbit coupling, dispersion term, vibrational entropy or narrowing of the gap by vibrations.", "lab_check": {"result": "This kind missed most of the marks that were set before it was compared with measurements. Only its levels passed. The figures are HSE06's, mostly for Si, Ge and GaN, and no gate oxide or silicon nitride was checked.", "levels": "Passed in HSE06 and DD-r²SCAN, and missed in the other two. 55 of 57 were found, and missed by 0.13 eV on average (10% of the gap), and by up to 0.67. DD-r²SCAN's missed by 0.13, HISS's by 0.18 and r²SCAN's by 0.28. Differences within a host missed by 0.14 eV, which is 90% of their mean size, though those over 0.2 eV had the right sign in 93% of pairs. The only three in oxides (Ga₂O₃ and ZnO) were all about 0.4 eV too shallow (34 to 71% of their depth). HSE06's gaps of GaN and AlN are 8% too narrow, and the other hybrids' 5 to 16% too wide. Oxides' gaps may be further off.", "relaxation_energies": "Missed. 20 were too large by 0.17 eV on average (53% of the measured mean), as an offset and not a factor, and the other hybrids' were larger still. In GaN about 0.07 eV of that comes from how the measured ones are defined. Changes within a host were good to 28%, and those over 0.1 eV had the right sign in 96% of pairs. Ten phonon energies were 37% too low, largely as they leave out the ions beyond the cell.", "light": "Missed. All 16 energies were too low, by 0.45 eV on average (17%; DD-r²SCAN's missed by 12% and HISS's by 11%) and by up to 1.3 in ZnO, though changes over 0.2 eV within a host all had the right sign. Ten widths in GaN were within 11% on average, but their order was unreliable.", "cross_sections": "Missed badly. 30 of 44 got a value. The 16 that release under three times their relaxation energy were off by a median factor of 10, and by up to 10⁵. The other 14 were off by a median factor of about 6,000, and by up to 10¹⁰ or more, nearly all too low, as were all 7 at attractive centres.", "barriers": "Missed. The cross-sections' own had a value for only 11, which missed by 0.02 eV on average, or as much as their size. Of the 16 classical barriers on the curves, 8 were under 0.1 eV, and the rest were 0.12 to 2.3 eV. So a high barrier or a small cross-section here doesn't show that the real capture is slow."}, "known_error": "A random sample, of 69 levels of 25 defects, was repeated in HSE06 in a cell about twice as large, at one k-point. In gaps over 2 eV the levels moved by 0.3% of the gap on average, the relaxation energies by 1.5% of their mean and the barriers by 5% of theirs. In narrower gaps those were 1.3%, 7% and 27%, the last mostly in a few cases. Cross-sections typically moved under twofold, but at worst by over 10⁵ (in Ge). By the later, fuller set of those repeats, about one in nine distances between the minima, and one in seven Huang–Rhys factors, moved by 10% or more. Searching 26 crossings in all coordinates changed their barriers by about 20% of their mean, and lowered 5 by over 0.1 eV. In a small cell, VASP's HSE06 repeated 172 sums of the two relaxation energies to 0.3% of their mean in the wider gaps, and to 0.5% in the narrower. In one more it ended in another electronic state, and was 55% higher. A barrier that rests on an extended curve is rough. Searching 61 defects again, with three times the random moves, found a lower state at 7 of their 183 stable charges (4%).", "definitions": "Q is the mass-weighted distance along the straight line from the higher charge's minimum (x = 0) to the lower's (x = 1). A charge's relaxation energy is its energy at the other's structure above its own minimum. Its phonon energy is from the cell's curvature along Q about that minimum, and its Huang–Rhys factor counts the phonons in its relaxation. A barrier on the curves is the least classical energy at which the two states meet, with the carrier at its band's edge. Tunnelling or a crossing off the line can make a real activation energy far lower, and a repulsive centre's field adds to it. Marcus's is (released − λ)²/4λ, for the mean relaxation energy λ, where the two are within twofold. A capture is inverted if it releases more than the final charge's relaxation energy. Light's energies are vertical ones, between the level and that band's edge. They're given where they lie in the gap and both charges keep the carrier on the defect, and don't show that it glows. A width is at half height, for a Gaussian. It takes one vibration along the line for all those in the cell, and so is narrower than they would give wherever soft and stiff ones both take part. A cross-section is for direct capture by many phonons alone, into one final structure, and is the coefficient over √(3kT/m), with the density-of-states mass. It leaves out capture through excited or hydrogen-like states, other vibrations, Auger capture and light, so a real one can be far larger. The carrier is taken to be in its band, though many oxides trap holes by themselves. A host's atom between the sites, with an empty site beside it, has sometimes just swung aside by about 1 Å, with its bonds whole. A small v is a vacancy.", "notes_with_values_in_HSE06_unless_they_name_another_method": ["Some of these results are doubtful; see the notes after them."], "band_gap_eV": {"HSE06": 1.14, "DD-r²SCAN": 1.15, "HISS": 1.42, "r²SCAN": 0.77}, "level_above_valence_band_eV": {"HSE06": 0.98, "DD-r²SCAN": 0.98, "HISS": 1.18, "r²SCAN": 0.78}, "distance_between_the_minima_u½Å": {"HSE06": 2.12, "DD-r²SCAN": 2.02, "HISS": 1.97, "r²SCAN": 2.0}, "longest_move_of_an_atom_Å": {"HSE06": 0.11, "DD-r²SCAN": 0.1, "HISS": 0.1, "r²SCAN": 0.1}, "states": [{"charge": 0, "net_spin_μB": 1, "structure_in_HSE06": "One Pt lies on a 4-fold site of Si, with 4 Si at 2.25 to 2.35 Å. One F lies between the sites, with 2 Si at 1.72 to 1.84 Å. Those two atoms are 3.06 Å apart. Of the host's other atoms, these have drawn apart: Si–Si from 2.36 to 3.56 Å.", "relaxation_energy_eV": {"HSE06": 0.15, "DD-r²SCAN": 0.14, "HISS": 0.16, "r²SCAN": 0.12}, "phonon_energy_meV": {"HSE06": 17, "DD-r²SCAN": 17, "HISS": 18, "r²SCAN": 16}, "Huang_Rhys_factor": {"HSE06": 8.8, "DD-r²SCAN": 8.2, "HISS": 8.5, "r²SCAN": 7.6}}, {"charge": -1, "net_spin_μB": 0, "structure_in_HSE06": "One Pt lies on a 4-fold site of Si, with 4 Si at 2.22 to 2.33 Å. One F lies between the sites, with 2 Si at 1.70 to 1.87 Å. Those two atoms are 3.09 Å apart. Of the host's other atoms, these have drawn apart: Si–Si from 2.36 to 3.57 Å.", "relaxation_energy_eV": {"HSE06": 0.13, "DD-r²SCAN": 0.12, "HISS": 0.14, "r²SCAN": 0.1}, "phonon_energy_meV": {"HSE06": 16, "DD-r²SCAN": 16, "HISS": 17, "r²SCAN": 15}, "Huang_Rhys_factor": {"HSE06": 8.3, "DD-r²SCAN": 7.7, "HISS": 8.0, "r²SCAN": 7.0}}], "electron_capture": {"reaction": "Pt_Si–F_i(0) + e⁻ → Pt_Si–F_i(-1)", "centre": "neutral", "energy_released_eV": {"HSE06": 0.16, "DD-r²SCAN": 0.17, "HISS": 0.24, "r²SCAN": -0.01}, "barrier_rests_on_an_extended_curve_in": "HSE06 and DD-r²SCAN", "barrier_on_the_curves_eV": {"HSE06": 0.0, "DD-r²SCAN": 0.0, "HISS": 0.02, "r²SCAN": 0.03}, "Marcus's_barrier_eV": {"HSE06": 0.0, "DD-r²SCAN": 0.0, "HISS": 0.02, "r²SCAN": 0.03}, "emitted_light_eV": {"HISS": 0.1}, "absorbed_light_that_frees_the_carrier_eV": {"HSE06": 0.31, "DD-r²SCAN": 0.31, "HISS": 0.4, "r²SCAN": 0.12}, "direct_multiphonon_cross_section_at_300_K_cm²": {"HSE06": 1.8e-15, "DD-r²SCAN": 1.7e-15, "HISS": 1.1e-15, "r²SCAN": 1e-16}, "its_range_among_the_hybrids_in_decades": 0.2, "in_HSE06": {"coupling_eV_per_u½Å": 0.0059, "coupling_taken_at": "Pt_Si–F_i(-1)", "Sommerfeld_factor_at_300_K": 1.0, "coefficient_at_300_K_cm³_per_s": 3.8e-08, "cross_section_cm²": {"150 K": 3.2e-15, "450 K": 1.3e-15}, "its_activation_energy_near_300_K_eV": -0.02}}, "hole_capture": {"reaction": "Pt_Si–F_i(-1) + h⁺ → Pt_Si–F_i(0)", "centre": "attractive", "energy_released_eV": {"HSE06": 0.98, "DD-r²SCAN": 0.98, "HISS": 1.18, "r²SCAN": 0.78}, "barrier_rests_on_an_extended_curve_in": "HSE06, DD-r²SCAN, HISS and r²SCAN", "barrier_on_the_curves_eV": {"HSE06": 1.18, "DD-r²SCAN": 1.21, "HISS": 1.5, "r²SCAN": "0.8 to 1.6, by where the extension begins"}, "Marcus's_barrier_eV": {"HSE06": 1.27, "DD-r²SCAN": 1.37, "HISS": 1.78, "r²SCAN": 0.98}, "emitted_light_eV": {"HSE06": 0.83, "DD-r²SCAN": 0.84, "HISS": 1.02, "r²SCAN": 0.66}, "its_width_at_0_K_eV": {"HSE06": 0.12, "DD-r²SCAN": 0.12, "HISS": 0.13, "r²SCAN": 0.11}, "absorbed_light_that_frees_the_carrier_eV": {"HSE06": 1.11, "DD-r²SCAN": 1.1, "HISS": 1.32}, "doubts_on_the_cross_section": "In HSE06 the capture releases over three times its relaxation energy, where one vibration gives far too little, and other routes usually take over. An attractive centre often captures much faster through its hydrogen-like states.", "direct_multiphonon_cross_section_at_300_K_cm²": {"HSE06": "under 1e-24", "DD-r²SCAN": "under 1e-24", "HISS": "under 1e-24"}, "in_HSE06": {"coupling_eV_per_u½Å": 0.012, "coupling_taken_at": "Pt_Si–F_i(0)", "Sommerfeld_factor_at_300_K": 6.9}}, "agreement_between_methods": {"the_level_lies": {"in the gap's upper half": "HSE06, DD-r²SCAN and HISS", "outside the gap": "r²SCAN"}, "the_lower_barrier_on_the_curves_is": {"the electron's": "HSE06, DD-r²SCAN and HISS"}, "the_electron's_capture_is": {"inverted": "HSE06, DD-r²SCAN and HISS", "not inverted": "r²SCAN"}, "the_hole's_capture_is": {"inverted": "HSE06, DD-r²SCAN, HISS and r²SCAN"}, "range_of_λ_among_the_hybrids_as_percent_of_its_mean": 13}, "atoms_in_HSE06": {"orbital_that_takes_the_carrier": "By Löwdin's projections at x = 0.5 and one k-point, which can make like atoms differ, it has 21% on Si5 (mostly p), 20% on Si4 (mostly p) and 13% on Pt1 (mostly d), and 11% on the half of the atoms that is furthest from the defect.", "bonds_and_near_distances_that_change_most_Å_from_0_to_-1": ["Si7–Si5 2.362 → 2.321", "Si6–Si4 2.362 → 2.322", "Si2–F1 1.841 → 1.875", "Si7–Si9 2.363 → 2.336", "Si6–Si8 2.363 → 2.337", "Si2–Pt1 2.248 → 2.223"], "columns": "atom | place at x = 0, in Å from the defect's middle | move to x = 1, in Å | moments at x = 0 and 1, in μB", "nearest_atoms": ["F1 | -0.34 -1.06 1.06 | -0.05 -0.04 0.01 | 0.00 0.00", "Pt1 | 0.34 1.06 -1.06 | 0.09 -0.03 0.03 | 0.21 0.00", "Si1 | 0.61 -2.07 2.07 | 0.00 0.01 -0.01 | 0.00 0.00", "Si2 | -1.37 0.02 -0.02 | 0.04 0.02 -0.06 | 0.03 0.00", "Si3 | -1.26 2.24 -2.24 | 0.06 -0.04 0.07 | 0.03 0.00", "Si4 | 1.72 -0.48 -2.18 | -0.07 -0.07 -0.05 | 0.12 0.00", "Si5 | 1.72 2.18 0.48 | -0.06 0.08 0.04 | 0.12 0.00", "Si6 | 0.36 -1.80 -3.58 | 0.00 -0.06 -0.06 | 0.04 0.00", "Si7 | 0.36 3.58 1.80 | 0.01 0.06 0.05 | 0.04 0.00", "Si8 | 1.68 -3.19 -4.96 | 0.00 -0.04 -0.04 | 0.03 0.00", "Si9 | 1.68 4.96 3.19 | 0.00 0.04 0.04 | 0.03 0.00"]}, "curves_in_HSE06": {"columns": "x | Q in u½Å | the cell's energy in eV above its own minimum, of Pt_Si–F_i(0) | of Pt_Si–F_i(-1). Brackets mark a point that the curve leaves out, as one charge's electrons are changing their state there or before it, and a dash one that wasn't obtained.", "points": ["-4.47 | -9.47 | 2.587 | –", "-3.35 | -7.09 | 1.456 | –", "-2.02 | -4.28 | 0.557 | (0.954)", "-0.96 | -2.04 | 0.139 | (0.477)", "0.00 | 0.00 | 0.000 | 0.130", "0.25 | 0.53 | 0.009 | 0.074", "0.50 | 1.06 | 0.038 | 0.033", "0.75 | 1.59 | 0.084 | 0.008", "1.00 | 2.12 | 0.149 | 0.000", "2.03 | 4.31 | 0.590 | 0.139", "3.14 | 6.67 | (1.001) | 0.598", "4.28 | 9.08 | – | 1.407", "5.44 | 11.53 | – | 2.628"]}, "host_crystal": {"primitive_cell_Å": ["0.0000 2.7221 -2.7221", "-2.7221 -2.7221 0.0000", "0.0000 2.7221 2.7221"], "supercell_matrix": [[-3, -6, -3], [-3, 0, 3], [-3, 0, -3]], "nearest_image_Å": 16.3, "means_over_directions_in_HSE06": {"optical_permittivity": 11.22, "static_permittivity": 11.2}, "masses_of_one_band_and_valley_in_HSE06": {"electron": {"density_of_states": 0.32, "harmonic_mean": 0.26}, "hole": {"density_of_states": 0.57, "harmonic_mean": 0.22}}}, "notes_on_the_results": {"notes_with_values_in_HSE06_unless_they_name_another_method": ["This Pt_Si–F_i(-1) lies 0.23 eV above the lowest that was found at that charge, and so is metastable. The level between the two charges' lowest states is at 0.75 eV from the valence band's edge.", "In r²SCAN the level lies outside the gap, so one of the two charges would give up its carrier to a band.", "In r²SCAN the range of the hole's barrier includes an extension from a point at which two orbitals seem to mix, which tends to be too high."]}, "run_times": ["HSE06 relaxation and search for lower electronic states in our DFT code, 4 runs (217 atoms): 59 to 92 s each on one H100.", "HSE06 in our DFT code: both charges' relaxations, the points of both curves, and the searches for lower electronic states (217 atoms): 665 s on one H100.", "HSE06 relaxation of the perfect supercell, and band edges in the primitive cell, in our DFT code (216 atoms): 22 s on one H200.", "HSE06 electron–phonon couplings with the band edges in our DFT code (217 atoms): 693 s on one H100.", "DD-r²SCAN in our DFT code: both charges' relaxations, the points of both curves, and the searches for lower electronic states (217 atoms): 1,197 s on one H100.", "DD-r²SCAN relaxation of the perfect supercell, and band edges in the primitive cell, in our DFT code (216 atoms): 26 s on one H200.", "HISS in our DFT code: both charges' relaxations, the points of both curves, and the searches for lower electronic states (217 atoms): 743 s on one H100.", "HISS relaxation of the perfect supercell, and band edges in the primitive cell, in our DFT code (216 atoms): 36 s on one H200.", "r²SCAN in our DFT code: both charges' relaxations, the points of both curves, and the searches for lower electronic states (217 atoms): 6,718 s on 32 vCPUs (AMD EPYC 9755).", "r²SCAN relaxation of the perfect supercell, and band edges in the primitive cell, in our DFT code (216 atoms): 57 s on 32 vCPUs (AMD EPYC)."]}